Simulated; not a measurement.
{"formula": "TlNi3O6", "space_group": "C2/m", "property": "magnetic ordering temperature, exchange couplings and magnons", "method": {"name": "r²SCAN+U (U = 2.4 eV on Ni) fit to collinear orders' energies, with a classical Monte Carlo", "program": "The DFT code and UppASD 6.0.2", "known_error": "On oxides and fluorides with a U it was mostly too low, and came within a quarter of the measured ordering temperature for 7 of 9 in our first test but only 1 of 11 in a second, where it gave 0.1 to 2 times the measured one, and it was far too high for a ferromagnetic iodide."}, "notes": ["These values belong to the calculated collinear order, which may well not be the real one, and another order would have others.", "The couplings are from the energies of collinear orders, with the relaxed crystal held. 25 runs were made, in cells of up to 20 atoms. The k-meshes have 80 to 180 points.", "The Curie–Weiss temperature is much rougher than an ordering temperature, and can have the wrong sign where couplings compete.", "A coupling's neighbours are the number of such pairs that an atom of its first site has, on average.", "With the same couplings, quantum spins S would have mean-field and Curie–Weiss temperatures (S + 1)/S times as large as these classical ones.", "With a U the couplings and magnons may still be too strong. Classical spins order too low, which can hide that in the temperature.", "An element's sites are numbered as they come in the structure.", "The values leave out spin–orbit coupling.", "The remaining notes are on the crystal's structure and ground state.", "In our tests on oxides, the gap in r²SCAN with a U missed measured ones by 0.5 eV on average, and was about as often too wide as too narrow.", "r²SCAN+U can choose the wrong magnetic order, or give one to a crystal that really has none."], "caution": "Some of these results are doubtful; see the notes after them.", "values": {"curie_temperature_K": null, "mean_field_temperature_K": null, "curie_weiss_temperature_K": 54, "model_keeps_the_order": null, "magnon_bandwidth_meV": null, "mean_spins_with_what_they_induce_μB": {"Ni1": 1.0, "Ni2": 1.0}, "chief_couplings": [{"pair": "Ni1–Ni2", "distance_Å": 2.87, "neighbours": 4, "J_meV": 1.04}, {"pair": "Ni1–Ni2", "distance_Å": 2.93, "neighbours": 2, "J_meV": 5.19}, {"pair": "Ni1–Ni2", "distance_Å": 5.71, "neighbours": 4, "J_meV": 0.2}, {"pair": "Ni1–Ni2", "distance_Å": 5.77, "neighbours": 4, "J_meV": 1.36}, {"pair": "Ni1–Ni2", "distance_Å": 6.34, "neighbours": 4, "J_meV": -0.26}, {"pair": "Ni2–Ni2", "distance_Å": 2.9, "neighbours": 2, "J_meV": 1.99}, {"pair": "Ni2–Ni2", "distance_Å": 5.62, "neighbours": 2, "J_meV": -0.48}, {"pair": "Ni2–Ni2", "distance_Å": 5.73, "neighbours": 2, "J_meV": -0.58}, {"pair": "Ni2–Ni2", "distance_Å": 6.31, "neighbours": 2, "J_meV": 0.53}, {"pair": "Ni1–Ni1", "distance_Å": 5.02, "neighbours": 4, "J_meV": -0.8}]}, "structure": {"cell": {"a": 4.965, "b": 8.728, "c": 5.62, "beta": 104.97}, "sites": [["Tl", "2a", 0, 0, 0], ["Ni", "2d", 0, 0.5, 0.5], ["Ni", "4h", 0, 0.1641, 0.5], ["O", "4i", 0.2072, 0, 0.708], ["O", "8j", 0.2298, 0.3429, 0.676]], "relaxed_in": "r²SCAN+U (U = 2.4 eV on Ni)", "starting_structure": "a calculated one, made by putting other elements into a structure from the Materials Project or the Crystallography Open Database and relaxing it with the learned potential PET-OMat"}, "ground_state": {"method": "r²SCAN+U", "program": "dft", "energy_above_hull_meV_per_atom": 79, "magnetic_order": "ferromagnetic", "kind_of_order_is_decided_in_this_method": false}, "notes_on_the_results": {"notes": ["They are fitted to E = −Σ J e·e over pairs of unit vectors, so a positive J favours parallel spins. There are 16 couplings, out to 6.3 Å, which take in those of longer bonds. Of the couplings, 6 are too small to tell from none, and taken as none. The fit has no separate term for 2 bonds within that reach, the shortest at 5.80 Å, so their couplings are either missing or taken in by others. The fit misses the energies by 0.36 meV per spin, where those energies span 14 meV per spin. So large a misfit could hide weak couplings that matter, so the results are rough.", "All of one atom's couplings add up to: Ni1 +16.6, Ni2 +12.8 meV.", "Cooled in UppASD, the model ends in a spiral with a period of about 9.7 Å, 0.46 meV per spin below this order. That gain is 6.1% of the cooled state's energy. In that state the Ni2–Ni2 pairs at 5.62 Å that are parallel in this order have a mean cosine of −1.00, and the Ni1–Ni2 pairs at 6.34 Å that are parallel in this order have a mean cosine of −0.97. The gain is under twice what the fit misses its own energies by, so it doesn't show which state is really lower.", "In a classical Monte Carlo (UppASD) the cooled state orders at 32 K, against 58 K in mean field. Since that state isn't the collinear order that was calculated, neither of its temperatures is given as a value.", "The remaining notes are on the crystal's structure and ground state.", "The magnetic order is undecided, since the lowest states are too close to rank with confidence.", "The gap depends on the order: in r²SCAN+U and on the same k-points, another state, with opposed spins and no net moment, has a gap that is 0.20 eV wider."]}, "run_times": {"this_property": ["r²SCAN+U single point, 22 runs (20 atoms, spin-polarised): from 8 s (80 k-points) to 37 s (90 k-points) on 16 vCPUs, summing to 6.1 min.", "r²SCAN+U single point, 3 runs (10 atoms, 180 k-points, spin-polarised): 17 to 28 s each on 4 vCPUs (Intel Xeon), summing to 63 s.", "UppASD, classical Heisenberg Monte Carlo temperature scan with the model's ground state (3 spins and 28 couplings per cell, supercells of some thousands of spins): 32 s on 16 vCPUs (Intel Xeon).", "Together these used 1.8 vCPU-hours."]}}